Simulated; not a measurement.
{"formula": "C10H11NO2", "space_group": "P2_1", "property": "orbital make-up of the electronic states", "method": {"name": "r²SCAN+rVV10, with Löwdin's projections of the states", "program": "our DFT code", "known_error": "In our tests on 61 crystals, our DFT code and VASP agreed within 0.05 eV on a centre and 1 point on a share nine times in ten, but another choice of orbitals often changes a share by 10 to 60% of itself, and typically moves a centre by 0.1 eV, or by 0.3 for an early metal's d and 0.7 for a metal's p."}, "notes": ["Our DFT code projects the states on free atoms' orbitals, made orthogonal by Löwdin's method, and our own script averages over energy, so counts and shares are approximate.", "A shell's centre is the mean energy of the middle 80% of its filled states, over all its element's atoms, and its marks are the means around their 10% and 90% points. Its count includes its share of the bonds, so a formally empty shell has one too.", "What a shell has below the lowest energy that is counted, as in the 2s bands of N, O and F, is left out, so its count can be short.", "Energies are from the valence-band top, and states are counted down to −12 eV. A shell may have gaps between its marks, so its centre is a mean and needn't be a level. Weight in a distant band can pull a mark far out, and the centre too.", "The shares of the highest filled and the lowest empty state are means over any states that are degenerate with them. Those within 0.3 eV can differ, since a flatter band nearby can outweigh that state.", "The rest of the states lies in shells that aren't named, such as most elements' outer s, or in no orbital, as between the atoms.", "The remaining notes are on the crystal's structure and ground state.", "In a crystal of molecules, the gap in r²SCAN+rVV10 was typically 35 to 45% narrower than by G₀W₀ in our tests."], "values": {"filled_shells": {"C 2p": {"electrons_per_atom": 2.7, "centre_eV": -4.97, "lower_mark_eV": -8.9, "upper_mark_eV": -2.0}, "H 1s": {"electrons_per_atom": 0.7, "centre_eV": -5.05, "lower_mark_eV": -9.3, "upper_mark_eV": -2.3}, "O 2p": {"electrons_per_atom": 4.5, "centre_eV": -3.8, "lower_mark_eV": -8.2, "upper_mark_eV": -0.2}, "N 2p": {"electrons_per_atom": 3.5, "centre_eV": -3.2, "lower_mark_eV": -4.6, "upper_mark_eV": -2.5}}, "shares_within_0.3_eV_of_the_valence_band_top_percent": {"O 2p": 51, "C 2p": 39, "H 1s": 6, "N 2p": 1, "the rest": 3}, "shares_within_0.3_eV_of_the_conduction_band_bottom_percent": {"C 2p": 65, "O 2p": 25, "H 1s": 7, "the rest": 3}, "shares_of_the_highest_filled_state_percent": {"C 2p": 51, "O 2p": 37, "H 1s": 9, "N 2p": 1, "the rest": 2}, "shares_of_the_lowest_empty_state_percent": {"C 2p": 64, "O 2p": 24, "H 1s": 8, "N 2p": 1, "the rest": 4}}, "structure": {"cell": {"a": 8.286, "b": 5.482, "c": 9.58, "beta": 108.26}, "sites": [["C", "2a", 0.0481, 0.0066, 0.2956], ["C", "2a", 0.0609, 0.7622, 0.3553], ["C", "2a", 0.1538, 0.8554, 0.0854], ["C", "2a", 0.1686, 0.0474, 0.2059], ["C", "2a", 0.3183, 0.7197, 0.1448], ["C", "2a", 0.3756, 0.509, 0.0864], ["C", "2a", 0.3776, 0, 0.6735], ["C", "2a", 0.4179, 0.8367, 0.266], ["C", "2a", 0.406, 0.2706, 0.6487], ["C", "2a", 0.4434, 0.9304, 0.8361], ["H", "2a", 0.0416, 0.7414, 0.0704], ["H", "2a", 0.0818, 0.5322, 0.7787], ["H", "2a", 0.0712, 0.1396, 0.3844], ["H", "2a", 0.1433, 0.9408, -0.0205], ["H", "2a", 0.1528, 0.2338, 0.1649], ["H", "2a", 0.2424, 0.9576, 0.6296], ["H", "2a", 0.3195, 0.3848, 0.687], ["H", "2a", 0.3667, 0.0227, 0.8953], ["H", "2a", 0.3807, 0.3126, 0.5325], ["H", "2a", 0.4335, 0.7344, 0.8519], ["H", "2a", 0.443, 0.8907, 0.6123], ["O", "2a", 0.2853, 0.4009, 0.9756], ["O", "2a", 0.3448, 0.0313, 0.3054], ["N", "2a", 0.0727, 0.5664, 0.4019]], "relaxed_in": "r²SCAN+rVV10", "starting_structure": "a measured one from the Crystallography Open Database"}, "ground_state": {"method": "r²SCAN+rVV10", "program": "our DFT code", "energy_above_hull_meV_per_atom": 206, "magnetic_order": "none"}, "notes_on_the_results": {"notes": ["The remaining notes are on the crystal's structure and ground state.", "Its volume ends 9% smaller than in the measured structure from which it began. The calculation leaves out thermal and zero-point expansion."]}, "run_times": {"this_property": ["Our DFT code, r²SCAN+rVV10 single point with density of states (48 atoms, 60 k-points, 420-point k-mesh for the density of states): 2.1 min on 16 vCPUs (AMD EPYC)."]}}